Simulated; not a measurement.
{"formula": "TiRhAu", "space_group": "Imm2", "property": "electric field gradients and quadrupole couplings", "method": {"name": "r²SCAN", "program": "dft", "known_error": "These runs use's own PAW data, which differ from the ground state's."}, "notes": ["The gradients are for atoms at rest. Vzz is the tensor's principal value of largest size. A coupling is the size of eQVzz/h, for the isotope's tabulated quadrupole moment Q (Stone, IAEA, INDC(NDS)-0833, 2021).", "Spin–orbit coupling is left out, which can move the gradients at and beside Au. In our tests it moved some heavy elements' by next to nothing, and Bi's in Bi₂Se₃ by over half."], "caution": "Some of these results are doubtful; see the notes after them.", "structure": {"cell": {"a": 3.093, "b": 3.399, "c": 8.94}, "sites": [["Ti", "2a", 0, 0, 0], ["Rh", "2a", 0, 0, 0.3677], ["Au", "2a", 0, 0, 0.6781]], "relaxed_in": "r²SCAN", "starting_structure": "a calculated one from the Alexandria database"}, "values": {"sites": {"Ti": {"Vzz_1e21_V_per_m2": 2.34, "asymmetry": 0.66, "isotope": "49Ti", "quadrupole_coupling_size_MHz": 14.0, "highest_NQR_line_MHz": 2.86}, "Rh": {"Vzz_1e21_V_per_m2": -12.1, "asymmetry": 0.31}, "Au": {"Vzz_1e21_V_per_m2": -21.2, "asymmetry": 0.34, "Vzz_axis": "along c (along its bonds to Rh and Ti)", "isotope": "197Au", "quadrupole_coupling_size_MHz": 280, "highest_NQR_line_MHz": 143}}}, "ground_state": {"method": "r²SCAN", "program": "dft", "energy_above_hull_meV_per_atom": 26, "magnetic_order": "none"}, "notes_on_the_results": {"notes": ["By Löwdin's projections in the DFT code, Au's d orbitals hold 9.61 electrons, and dxy + dx²−y² − (dxz + dyz)/2 − dz² is +0.04, with z along the axis of Vzz. These counts move charge from anions to cations, so they compare only between sites with like neighbours, and to about 0.03 electron. A positive imbalance makes Vzz more positive, but uneven p orbitals, which aren't counted, often outweigh it.", "The gradient at Au is less sure than the known error says. Those of linear gold(I) were 11 to 38% too small, and those of square-planar gold(III) up to 1.9 mm/s off, most of all where the measured one is near zero.", "At Ti and Rh, a coarser mesh of k-points may change the gradient by up to a quarter, or by 0.04 × 10²¹ V/m² where it is small."]}, "run_times": {"this_property": ["r²SCAN single point with electric field gradients (3 atoms, 23,328 k-points): 3.5 min on 4 vCPUs (Intel Xeon).", "r²SCAN single point with electric field gradients on a coarser k-mesh as a check (3 atoms, 9,000 k-points): 55 s on 4 vCPUs (Intel Xeon).", "r²SCAN single point (3 atoms, 4,500 k-points): 43 s on 4 vCPUs (AMD EPYC).", "Together these used 21 vCPU-minutes."]}}